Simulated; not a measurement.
{"formula": "BaSi6ON8", "space_group": "Imm2", "property": "point defect", "of": {"defect": "K on Ba's site"}, "method": {"name": "r²SCAN supercell at one k-point, searched from several starting structures in PBEsol, corrected for its size, and set against HSE06's band edges", "program": "VASP 6.6.1, with our DFT code for the band edges and the permittivity, and pydefect 0.10.1 for the correction", "known_error": "Twenty-four acceptors' levels were 0.26 eV from measured ones on average, and mostly too deep, and localised holes were up to 0.8 eV too deep; formation energies were 0.5 eV off for Schottky and Frenkel pairs, nearly all in halides, and a like calculation of neutral oxygen vacancies was 0.8 eV off."}, "notes": ["Charges from +1 to −1 were calculated, in a supercell of 64 atoms whose images lie 9.5 Å apart. There, at one mean-value k-point, away from Γ, VASP relaxed six defect structures with PBEsol, and then, with r²SCAN, the best at each charge that the defect held. A relaxation stops, often at its first step in the second functional, once it is predicted to gain under 4 meV more in the first or 8 meV in the second, and that gain is counted. One that runs out of steps may have up to 50 meV left. The size correction (after Kumagai and Oba) uses a static permittivity of 11.3 to 11.9 by axis.", "The remaining notes are on the crystal's structure and ground state.", "The gap in r²SCAN is typically 20 to 30% too narrow, by our tests."], "caution": "Some of these results are doubtful; see the notes after them.", "structure": {"cell": {"a": 8.12, "b": 9.717, "c": 4.841}, "sites": [["Ba", "2a", 0, 0, 0], ["Si", "4d", 0, 0.339, 0.4615], ["Si", "8e", 0.1959, 0.3406, 0.9653], ["O", "2b", 0, 0.5, 0.379], ["N", "4c", 0.2282, 0, 0.4356], ["N", "4d", 0, 0.3121, 0.8111], ["N", "8e", 0.1747, 0.2776, 0.3037]], "relaxed_in": "r²SCAN", "starting_structure": "a calculated one from the Materials Project"}, "values": {"host_band_gap_eV": 5.62, "stable_charges": [0, -1], "further_charges_may_be_stable": true, "transition_levels": [{"charges": "0/-1", "above_valence_band_eV": 1.08, "below_conduction_band_eV": 4.54, "kind": "hole localised at the defect"}], "formation_energy_with_fermi_level_at_valence_band_top_eV": {"0": 1.88, "-1": 2.96}, "formation_energy_with_fermi_level_in_mid_gap_eV": 0.15, "growth_for_these_energies": {"favours_the_defect": "most", "chemical_potentials_from_elements_at_0_K_eV": {"K": -0.64, "Ba": -2.54}, "in_equilibrium_with": ["N₂ gas at 1000 K and 1 bar", "solid Si₃N₄ from the Materials Project", "solid KSiON from our own calculations"]}, "unpaired_electrons": {"0": 1, "-1": 0}, "capture_of_a_carrier": {"charge_before": 0, "captures": "electron", "zero_phonon_line_eV": 4.54, "relaxation_energy_eV": 0.94, "mean_phonon_energy_meV": 85, "huang_rhys_factor": 11.1, "classical_barrier_to_nonradiative_capture_eV": 3.47, "emission_peak_if_radiative_eV": 3.61, "emission_width_at_300_K_eV": 0.69}}, "ground_state": {"method": "r²SCAN", "program": "our DFT code", "energy_above_hull_meV_per_atom": 0, "magnetic_order": "none"}, "notes_on_the_results": {"notes": ["Aligned by the mean electrostatic potential, HSE06's valence-band top lies 0.66 eV below r²SCAN's, and its conduction-band bottom 0.19 eV above r²SCAN's, whose gap is 4.77 eV with the supercell's settings. Unless it is said below, a deep level stays put while those edges move, so its depth changes by that edge's shift.", "At the level (0/−1) the hole is localised on a single N (one with 1 Ba, 1 K and 2 Si neighbours). Its energy is taken from the orbital that it empties, in the distorted cell with that orbital filled, since r²SCAN would spread it out, and moves with the valence-band top from r²SCAN to HSE06. It isn't known whether the defect can turn positive, since no starting structure put a second hole into the first one's distortion.", "At a charge of −1, it has 14 N at 2.92 to 3.54 Å, where Ba had 14 N at 2.81 to 3.54 Å. At a charge of 0 the defect has the localised hole. 70% of its orbital is on one N. The N's 2 bonds to Si, of 1.66 Å, lengthen by 0.07 Å, its bond to K, of 2.92 Å, lengthens by 0.32 Å, and its bond to Ba, of 3.20 Å, hardly changes. The N moves 0.18 Å relative to those neighbours.", "At a charge of 0 the defect can capture an electron from the conduction-band bottom, which frees 4.54 eV. The atoms then move, by 2.2 amu^½ Å in mass-weighted distance, and give 0.94 eV to phonons, so the emission peaks at 3.61 eV. Of that relaxation, 0.30 eV is the correction for the cell's size, mostly for the ions' polarisation beyond it. The motion and its forces are only those within the cell. By the forces that set off that motion, the phonons' mean energy is 85 meV, and so the Huang–Rhys factor is 11. That makes the band 0.66 eV wide at half its height in the cold, and 0.69 eV at 300 K. The two states' parabolas cross 3.5 eV up, which is the classical barrier to capture without light. Any error in HSE06's gap passes into these energies. Stiff modes rule the phonons' mean energy, so the Huang–Rhys factor is a lower bound. The electron is taken from its band's edge, though by this method it first traps itself in this crystal, by perhaps 0.47 eV, which would lower the zero-phonon line by as much. In our tests in GaN, this method's emission peaks were 0.15 to 0.9 eV too low.", "By this method a hole also traps itself in the perfect crystal, by 0.46 eV, so no more than the rest of its depth binds it to the defect.", "N₂ and O₂ are taken as no richer than at 1000 K and 1 bar, and all else is at 0 K. With the Fermi level less than 2.66 eV below the conduction-band bottom its energy is below zero, so it would form until it had pushed the Fermi level back.", "Only the nearest neighbours are listed, so longer bonds may be left out. HSE06 often makes so wide a gap too narrow, by a few tenths of an eV or, in the widest, by over 2 eV, so levels may lie further from one edge or both than is given, and one just inside the true gap may be missed. The edges' error also passes into the formation energies of charged states, and of those with a shallow or localised carrier."]}, "run_times": {"this_property": ["Our DFT code, r²SCAN single point (16 atoms, 45 k-points): 7 s on 4 vCPUs (AMD EPYC).", "Our DFT code, HSE06 single point with band energies (16 atoms, 32 k-points, bands at 3 k-points): 35 s on 16 vCPUs (AMD EPYC).", "Our DFT code, r²SCAN single point with band energies (16 atoms, 108 k-points, bands at 4 k-points): 18 s on 4 vCPUs (AMD EPYC).", "Our DFT code, r²SCAN DFPT Γ-point phonons, permittivity and Born charges with their ground state (16 atoms, 45 k-points, further k-points of its own for the field's response): 31 s on 16 vCPUs (AMD EPYC).", "pydefect, finite-size charge corrections, 15 runs: 1 to 3 s each on 4 vCPUs (AMD EPYC), summing to 29 s.", "Its runs, timed or not, include those on the perfect crystal, and any on an element, but not those behind its hull of competing phases."]}}